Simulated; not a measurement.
{"formula": "K2TlSbI6", "space_group": "R3", "property": "orbital make-up of the electronic states", "method": {"name": "r²SCAN+rVV10, with Löwdin's projections of the states", "program": "our DFT code", "known_error": "In our tests on 61 crystals, our DFT code and VASP agreed within 0.05 eV on a centre and 1 point on a share nine times in ten, but another choice of orbitals often changes a share by 10 to 60% of itself, and typically moves a centre by 0.1 eV, or by 0.3 for an early metal's d and 0.7 for a metal's p."}, "notes": ["Our DFT code projects the states on free atoms' orbitals, made orthogonal by Löwdin's method, and our own script averages over energy, so counts and shares are approximate.", "A shell's centre is the mean energy of the middle 80% of its filled states, over all its element's atoms, and its marks are the means around their 10% and 90% points. Its count includes its share of the bonds, so a formally empty shell has one too.", "Energies are from the valence-band top, and states are counted down to −17 eV. A shell may have gaps between its marks, so its centre is a mean and needn't be a level. Weight in a distant band can pull a mark far out, and the centre too.", "The shares of the highest filled and the lowest empty state are means over any states that are degenerate with them. Those within 0.3 eV can differ, since a flatter band nearby can outweigh that state.", "The rest of the states lies in shells that aren't named, such as most elements' outer s, or in no orbital, as between the atoms. Most metals' empty p shells aren't projected on, so their neighbours' counts and shares take in part of that weight.", "These states are calculated without spin–orbit coupling, which would split I 5p, Sb 5p and Tl 6p.", "The remaining notes are on the crystal's structure and ground state.", "Without spin–orbit coupling, the gap in r²SCAN+rVV10 of a halide of Tl or Pb is typically about 10% too narrow.", "With spin–orbit coupling a gap in r²SCAN+rVV10 is usually too narrow, so it needn't be nearer the real one than the gap without."], "structure": {"cell": {"a": 8.56, "c": 21.4}, "sites": [["K", "3a", 0, 0, 0], ["K", "3a", 0, 0, 0.4851], ["Tl", "3a", 0, 0, 0.2019], ["Sb", "3a", 0, 0, 0.6945], ["I", "9b", 0.0179, 0.4006, 0.4404], ["I", "9b", 0.0644, 0.6941, 0.2767]], "relaxed_in": "r²SCAN+rVV10", "starting_structure": "a calculated one from the Alexandria database"}, "values": {"filled_shells": {"K 3p": {"electrons_per_atom": 6.0, "centre_eV": -13.67, "lower_mark_eV": -13.7, "upper_mark_eV": -13.6}, "Tl 6s": {"electrons_per_atom": 1.9, "centre_eV": -4.57, "lower_mark_eV": -5.6, "upper_mark_eV": -0.9}, "Tl 6p": {"electrons_per_atom": 1.0, "centre_eV": null, "lower_mark_eV": null, "upper_mark_eV": -1.6}, "Sb 5s": {"electrons_per_atom": 2.0, "centre_eV": -8.63, "lower_mark_eV": -12.7, "upper_mark_eV": -1.3}, "Sb 5p": {"electrons_per_atom": 2.4, "centre_eV": null, "lower_mark_eV": null, "upper_mark_eV": -3.1}, "I 5p": {"electrons_per_atom": 5.4, "centre_eV": -1.98, "lower_mark_eV": -3.7, "upper_mark_eV": -1.2}}, "shares_within_0.3_eV_of_the_valence_band_top_percent": {"I 5p": 68, "Tl 6s": 17, "Sb 5s": 10, "Sb 5p": 2, "Tl 6p": 2, "the rest": 2}, "shares_within_0.3_eV_of_the_conduction_band_bottom_percent": {"Sb 5p": 47, "I 5p": 22, "Tl 6p": 20, "the rest": 12}, "shares_of_the_highest_filled_state_percent": {"I 5p": 69, "Tl 6s": 19, "Sb 5s": 11, "the rest": 1}, "shares_of_the_lowest_empty_state_percent": {"Sb 5p": 47, "Tl 6p": 24, "I 5p": 19, "the rest": 10}}, "ground_state": {"method": "r²SCAN+rVV10", "program": "our DFT code", "energy_above_hull_meV_per_atom": 45, "magnetic_order": "none"}, "notes_on_the_results": {"notes": ["Part of Tl 6p lies far down, among the s bands, which pull its lower mark down to −12.4 eV, and can pull its centre too, which comes out at −4.28 eV, so neither is given as a value.", "Part of Sb 5p lies far down, among the s bands, which pull its lower mark down to −10.5 eV, and can pull its centre too, which comes out at −4.27 eV, so neither is given as a value.", "The highest energy at which K 3p holds most of the states is −13.57 eV, and the next band begins 0.50 eV above that."]}, "run_times": {"this_property": ["Our DFT code, r²SCAN+rVV10 single point with density of states (10 atoms, 4×4×4 k-mesh, 8×8×8 k-mesh for the density of states): 55 s on 16 vCPUs (Intel Xeon)."]}}